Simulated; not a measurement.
{"material": "amorphous Hf₇₁Al₂₂Ti₇ oxide", "nominal_atomic_percent": {"Al": 7.61, "Hf": 24.57, "O": 65.4, "Ti": 2.42}, "how_its_cells_were_made": "The learned potential PET-MAD-S 1.6 cooled 6 melts of about 101 atoms (starting temperature 4200 to 4500 K) at 91 to 98 K/ps, with its pressure corrected to DFT's, to 45% of their starting temperature, and then to 300 K in a few ps. VASP, in r²SCAN+rVV10 without spin, then relaxed each glass's atoms and volume at 0 K. Springs kept the hot anions from pairing. So fast a quench leaves more disorder than a real glass has, and the composition may really crystallise or unmix.", "cell": "Number 6 of 6. One cell's values scatter about the glass's.", "atoms_in_the_cell": {"Al": 8, "Hf": 24, "O": 66, "Ti": 3}, "structure": {"method": "A learned potential's quench, last relaxed in r²SCAN+rVV10 by our DFT code.", "cubic_cell_side_angstrom": 10.638, "positions_angstrom": {"Al": [[5.78, 10.04, 9.61], [0.57, 10.57, 3.16], [9.56, 2.85, 8.8], [2.01, 6.47, 0.71], [6.11, 7.12, 10.17], [4.79, 0.15, 4.54], [10.48, 5.7, 2.94], [2.52, 3.85, 2.64]], "Hf": [[6.78, 2.71, 0.02], [4.89, 3.13, 4.79], [7.84, 4.73, 3.59], [4.93, 6.23, 4.8], [1.59, 3.4, 9.98], [9.22, 5.6, 0.27], [1.68, 5.41, 5.24], [3.48, 0.9, 1.39], [5.55, 8.96, 2.26], [8.79, 0.12, 0.37], [4.09, 8.63, 7.32], [8.55, 8.22, 8.61], [2.04, 0.62, 5.58], [7.1, 3.07, 7.1], [7.67, 0.78, 3.39], [10.39, 2.66, 2.75], [2.47, 8.15, 3.7], [4.24, 1.67, 8.42], [1.42, 7.1, 8.38], [9.7, 5.6, 6.77], [7.33, 8.23, 5.48], [1.07, 0.12, 8.53], [4.38, 4.99, 8.3], [5.17, 5.07, 1.33]], "O": [[6.93, 6.5, 4.4], [5.35, 2.12, 6.7], [3.62, 1.6, 4.95], [2.1, 9.01, 7.89], [0.15, 8.9, 2.59], [5.47, 7.65, 6.18], [9.56, 8.7, 0.51], [1.34, 3.02, 1.33], [7.27, 1.33, 1.4], [3.77, 9.8, 5.65], [0.97, 4.24, 3.53], [8.87, 8.45, 4.24], [8.67, 1.95, 10.05], [8.75, 6.55, 2.32], [1.45, 9.7, 4.47], [4.96, 3.25, 0.61], [3.12, 5.24, 1.62], [3.39, 6.71, 7.9], [3.2, 3.49, 8.57], [3.04, 6.96, 5.32], [0.23, 0.0, 10.42], [5.68, 4.62, 3.29], [5.0, 5.79, 10.03], [1.49, 7.99, 10.18], [7.55, 9.75, 9.8], [6.28, 9.68, 4.24], [0.3, 0.52, 6.66], [8.5, 2.66, 3.54], [7.28, 4.58, 0.86], [8.24, 7.04, 6.93], [9.47, 5.35, 4.68], [7.8, 6.8, 9.95], [5.89, 1.24, 9.56], [2.41, 7.93, 1.7], [9.98, 9.57, 8.22], [4.08, 10.24, 2.98], [7.61, 9.58, 2.06], [4.94, 10.04, 0.62], [10.05, 6.63, 8.83], [4.59, 10.31, 8.28], [0.74, 4.38, 6.63], [8.77, 0.34, 5.0], [10.2, 4.1, 10.01], [0.86, 1.5, 4.03], [5.94, 1.52, 4.04], [1.76, 10.63, 1.79], [8.74, 4.15, 7.83], [3.6, 2.46, 2.6], [8.53, 1.69, 7.51], [4.84, 4.77, 6.33], [1.03, 6.72, 3.79], [1.99, 5.47, 9.79], [5.61, 8.27, 8.99], [5.88, 7.22, 1.26], [7.03, 3.81, 5.3], [9.48, 4.37, 2.12], [2.87, 1.43, 10.13], [4.47, 7.6, 3.37], [7.71, 9.5, 7.06], [0.65, 6.87, 6.52], [0.35, 6.15, 1.23], [3.33, 4.48, 4.31], [0.53, 2.16, 8.78], [2.59, 1.03, 7.47], [9.74, 0.68, 2.28], [6.1, 3.76, 8.71]], "Ti": [[9.0, 8.33, 2.48], [9.1, 0.13, 6.73], [0.8, 9.12, 0.8]]}}, "density": {"method": "The volume that VASP's r²SCAN+rVV10 gave after the learned potential's quench.", "known_error": "It was 4% from the measured density (root mean square) in 45 oxide glasses and dense films.", "g_per_cm3": 7.86}, "thermal_conductivity": {"method": "Calculated by the harmonic theory of Allen and Feldman, in r²SCAN+rVV10 without spin, by our plane-wave PAW DFT code. That relaxed the cell's atoms again at its volume, to 0.003 eV/Å, and found its force constants by perturbation theory, at 500 eV and Γ. They were interpolated to 4×4×4 wavevectors, with the long-ranged forces of the Born charges. A mode's diffusivity sums its couplings to the others by the heat flux, and we gave that sum's delta function a Gaussian's standard deviation of 1.2 meV, which is four spacings of the lower half of the modes. The modes have Bose–Einstein statistics, and the structure is frozen at every temperature. Anharmonicity, the long free paths of sound waves, any electrons' heat and a film's interfaces are left out.", "known_error": "It usually reads low, and it failed its check on films. For about 55 bulk oxide glasses at room temperature, it gave a median 0.8 of the measured value, and 0.65 to 1.1 for eight in ten. About a quarter of those were measured as diffusivities, which we multiplied by our own heat capacities. For 19 oxide and nitride films the median was 0.8 too, but that range was 0.5 to 1.6, and it predicted the changes between one laboratory's films no better than assuming none. In–Zn and In–Ga–Zn oxides read 0.45 to 0.75, and no oxide of Hf or Zr could be checked. Other temperatures are nearly unchecked, and the cold values can be much lower still, as Si₃N₄'s was at 100 K.", "at_300_k_w_per_m_k": 0.874, "along_x_y_and_z_at_300_k_w_per_m_k": [0.887, 0.872, 0.862], "by_temperature_w_per_m_k": {"100 K": 0.409, "150 K": 0.574, "200 K": 0.703, "250 K": 0.801, "300 K": 0.874, "400 K": 0.966, "500 K": 1.02, "600 K": 1.05}}, "dielectric_response": {"method": "Perturbation theory in r²SCAN+rVV10 by our DFT code, on a shifted 2×2×2 mesh, with the ions' part from the harmonic modes at Γ. One soft mode can dominate that part in a cell.", "known_error": "These weren't themselves checked against measurements. In 356 oxide cells both constants were a median 2% above those of a method in VASP, whose static constant erred by about 25% against measured oxides. That one was 1.6 to 1.8 times too high for five of nine films with much La or Zr, and only 0.4 to 0.6 of the four highest measured constants, those of Nb₂O₅, SrTa₂O₆, LaLuO₃ and a bismuth borate.", "electronic_dielectric_constant": 4.17, "static_dielectric_constant": 19.7, "mean_born_charges_e": {"Al": 2.97, "Hf": 5.03, "O": -2.39, "Ti": 4.48}}, "run_times": ["r²SCAN+rVV10 relaxation, perturbation theory with a field and Allen–Feldman sums in our DFT code (101 atoms): 730 s on 16 vCPUs (AMD EPYC)."]}